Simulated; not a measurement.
{"formula": "Ti8C4N", "space_group": "R-3m", "property": "electric field gradients and quadrupole couplings", "method": {"name": "r²SCAN", "program": "dft", "known_error": "In our tests on 74 crystals, 83 quadrupole couplings of various elements lay typically 10% from the measured ones, and within 25% four times in five, though small ones can be far off."}, "notes": ["The gradients are for atoms at rest. Vzz is the tensor's principal value of largest size. A coupling is the size of eQVzz/h, for the isotope's tabulated quadrupole moment Q (Stone, IAEA, INDC(NDS)-0833, 2021). A site's number counts its element's sites in the structure's order."], "values": {"sites": {"Ti1": {"Vzz_1e21_V_per_m2": 0.72, "asymmetry": 0.0, "isotope": "49Ti", "quadrupole_coupling_size_MHz": 4.32, "highest_NQR_line_MHz": 0.927}, "Ti2": {"Vzz_1e21_V_per_m2": -2.51, "asymmetry": 0.4, "isotope": "49Ti", "quadrupole_coupling_size_MHz": 15.0, "highest_NQR_line_MHz": 3.16}, "C1": {"Vzz_1e21_V_per_m2": 0.94, "asymmetry": 0.0}, "C2": {"Vzz_1e21_V_per_m2": 0.33, "asymmetry": 0.58}, "N": {"Vzz_1e21_V_per_m2": -0.64, "asymmetry": 0.0, "Vzz_axis": "along c", "isotope": "14N", "quadrupole_coupling_size_MHz": 0.318, "highest_NQR_line_MHz": 0.239}}}, "structure": {"cell": {"a": 6.104, "c": 14.693}, "sites": [["Ti", "6c", 0, 0, 0.2553], ["Ti", "18h", 0.1616, 0.8384, 0.5872], ["C", "3a", 0, 0, 0], ["C", "9e", 0.5, 0, 0], ["N", "3b", 0, 0, 0.5]], "relaxed_in": "r²SCAN", "starting_structure": "a calculated one, made by putting other elements into a structure from the Materials Project or the Crystallography Open Database and relaxing it with the learned potential PET-OMat"}, "ground_state": {"method": "r²SCAN", "program": "dft", "energy_above_hull_meV_per_atom": 15, "magnetic_order": "none"}, "notes_on_the_results": {"notes": ["By Löwdin's projections, N's p orbital along the axis of Vzz holds 1.43 electrons, and the two across it 1.43 each on average. These counts move charge from anions to cations, so they compare only between sites with like neighbours, and to about 0.03 electron. In our tests an imbalance of under 0.2 electron followed the gradient poorly.", "At Ti1, Ti2, C1 and C2, a coarser mesh of k-points may change the gradient by up to a quarter, or by 0.04 × 10²¹ V/m² where it is small."]}, "run_times": {"this_property": ["r²SCAN single point with electric field gradients (13 atoms, 11×11×11 k-mesh): 6 s on 16 vCPUs (AMD EPYC).", "r²SCAN single point with electric field gradients (13 atoms, 8×8×8 k-mesh): 16 s on 4 vCPUs (AMD EPYC).", "r²SCAN single point (13 atoms, 8×8×8 k-mesh): 20 s on 4 vCPUs (AMD EPYC).", "Together these used 4.0 vCPU-minutes."]}}